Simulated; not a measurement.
{"formula": "CdAlAsSe", "space_group": "R3m", "property": "electronic permittivity and Born charges", "method": {"name": "HSE06 perturbation theory, with the ions held, on the structure from r²SCAN+rVV10", "program": "dft", "known_error": "In our tests of HSE06 on 19 crystals without moments, the electronic permittivity was typically 2% from the measured one, and at worst 35% too low."}, "notes": ["Those differ slightly, which adds to the error of any difference between the runs, and can by itself fail a check.", "The indices and the reflectance, at normal incidence, hold well below the gap and above the vibrations, and the polarisability is by Clausius and Mossotti's relation. A single permittivity is a mean over directions, and the single index and the reflectance follow from the mean electronic permittivity. The principal indices are listed lowest first, and the birefringence is their spread.", "Tensors have x along a and y in the plane of a and b, and a Born tensor is that of the atom at its site's listed position, with a row for each direction of the field.", "The structure's stability wasn't tested in HSE06.", "The remaining notes are on the crystal's structure and ground state.", "The gap in r²SCAN+rVV10 is typically 20 to 30% too narrow, by our tests."], "caution": "Some of these results are doubtful; see the notes after them.", "structure": {"cell": {"a": 4.104, "c": 20.663}, "sites": [["Cd", "3a", 0, 0, 0], ["Al", "3a", 0, 0, 0.4935], ["As", "3a", 0, 0, 0.1254], ["Se", "3a", 0, 0, 0.6105]], "relaxed_in": "r²SCAN+rVV10", "starting_structure": "a calculated one, made by putting other elements into a structure from the Materials Project or the Crystallography Open Database and relaxing it with the learned potential PET-OMat"}, "values": {"electronic_permittivity": 7.19, "refractive_index": 2.68, "principal_refractive_indices": [2.662, 2.662, 2.722], "birefringence": 0.06, "reflectance_below_the_gap": 0.209, "electronic_polarisability_Å3_per_formula_unit": 16.2, "electronic_permittivity_tensor": [[7.09, 0, 0], [0, 7.09, 0], [0, 0, 7.41]], "born_charges_e": [{"site": "Cd", "mean": 2.09, "tensor": [[1.99, 0, 0], [0, 1.99, 0], [0, 0, 2.28]]}, {"site": "Al", "mean": 2.33, "tensor": [[2.32, 0, 0], [0, 2.32, 0], [0, 0, 2.37]]}, {"site": "As", "mean": -2.08, "tensor": [[-2.32, 0, 0], [0, -2.32, 0], [0, 0, -1.59]]}, {"site": "Se", "mean": -2.34, "tensor": [[-1.99, 0, 0], [0, -1.99, 0], [0, 0, -3.06]]}]}, "ground_state": {"method": "r²SCAN+rVV10", "program": "dft", "energy_above_hull_meV_per_atom": 11, "magnetic_order": "none"}, "notes_on_the_results": {"notes": ["The field's k-mesh was a little too coarse. So HSE06's response is corrected by two thirds of the change that r²SCAN shows from that mesh to a converged one, since HSE06's electronic permittivity changed by about that share in our tests. Uncorrected, the mean electronic permittivity is 7.11."]}, "run_times": {"this_property": ["HSE06 single point (4 atoms, 49 k-points): 9 s on 16 vCPUs (AMD EPYC).", "HSE06 DFPT permittivity and Born charges with their ground state, 2 runs (4 atoms): 88 s (49 k-points) and 5.2 min (196 k-points) on 16 vCPUs (AMD EPYC).", "r²SCAN DFPT permittivity and Born charges with their ground state (4 atoms, 196 k-points): 75 s on 4 vCPUs (AMD EPYC).", "r²SCAN DFPT permittivity and Born charges with their ground state (4 atoms, 196 k-points, 9×9×9 k-mesh for the density and further k-points of its own for the field's response): 51 s on 4 vCPUs (AMD EPYC).", "Together these used 1.9 vCPU-hours."]}}